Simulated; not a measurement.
{"formula": "Ba3MgSb2O9", "space_group": "P6_3/mmc", "property": "band gap under pressure", "method": {"name": "r²SCAN, from cells of slightly less and more volume with the shape and atoms relaxed, at 0 K", "program": "dft", "known_error": "In our tests of r²SCAN on nine mostly stiff crystals without moments, the gap's dE/d ln V was on average 1.0 eV from the measured one and its dE/dP 7 meV per GPa, though a soft crystal's error per GPa can be many times that."}, "notes": ["The slopes leave out spin–orbit coupling, which can change them.", "The remaining notes are on the crystal's structure and ground state.", "The gap in r²SCAN is typically 20 to 30% too narrow, by our tests."], "structure": {"cell": {"a": 5.859, "c": 14.459}, "sites": [["Ba", "2b", 0, 0, 0.25], ["Ba", "4f", "1/3", "2/3", 0.0891], ["Mg", "2a", 0, 0, 0], ["Sb", "4f", "1/3", "2/3", 0.6512], ["O", "6h", 0.5185, 0.037, 0.25], ["O", "12k", 0.1692, 0.3384, 0.5837]], "relaxed_in": "r²SCAN", "starting_structure": "a measured one from the Crystallography Open Database"}, "values": {"gap_slope_with_pressure_meV_per_GPa": 63.8, "gap_slope_with_log_volume_eV": -7.08, "least_direct_gap_slope_with_log_volume_eV": -7.08, "hydrostatic_bulk_modulus_GPa": 111}, "ground_state": {"method": "r²SCAN", "program": "dft", "energy_above_hull_meV_per_atom": 0, "band_gap_eV": 3.8, "band_gap_with_spin_orbit_eV": 3.81, "magnetic_order": "none"}, "notes_on_the_results": {"notes": ["With 2% less and more volume (steps of 0.02 in ln V), and the shape and atoms relaxed, the pressure changes by +2.33 and −2.11 GPa, which is a bulk modulus of 111 GPa. Each 1% of volume changes a by 0.34% and c by 0.31%.", "The r²SCAN gap changes by +143 meV when squeezed and by −140 meV when stretched, so dE/d ln V is −7.08 eV and dE/dP is 63.8 meV per GPa.", "The gap stays direct, so the least direct gap has nearly the same slope."]}, "run_times": {"this_property": ["r²SCAN relaxation in a fixed cell, 5 runs (30 atoms, 147 k-points): from 7 s (1 step) to 18 s (5 steps) on 16 vCPUs (AMD EPYC), summing to 68 s.", "r²SCAN single point with band energies, 3 runs (30 atoms, 32 k-points, bands at 20 k-points): 8 to 9 s each on 16 vCPUs (AMD EPYC), summing to 25 s.", "Together these used 25 vCPU-minutes."]}}